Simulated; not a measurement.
{"formula": "LiH", "space_group": "Fm-3m", "property": "the optical frequencies, with the atoms that move in each", "method": {"name": "lattice dynamics at Γ, starting from the crystal as relaxed in B3LYP", "program": "our DFT code", "run_in": "B3LYP", "as_run": ["Our DFT code calculated the vibrations at Γ by perturbation theory in B3LYP, for the relaxed crystal."], "in_general": "The harmonic frequencies at the zone centre of the primitive cell are calculated in the ground state's own method and magnetic order, for a metal or an insulator. They leave out the longitudinal shift, anharmonicity and the rest of the zone, so they can't show that a crystal is stable. Against 15 or more crystals' measurements, r²SCAN's and HSE06's highest frequency was typically 2 or 3% off, more if soft. Our DFT code gives the force constants, or VASP the forces on displaced atoms, from which our own scripts take them. The scripts impose the crystal's symmetry and the acoustic sum rule, and find the modes."}, "notes": ["Our DFT code calculated the vibrations at Γ by perturbation theory in B3LYP, for the relaxed crystal."], "structure": {"cell": {"a": 4.003}, "sites": [["Li", "4a", 0, 0, 0], ["H", "4b", 0.5, 0.5, 0.5]], "relaxed_in": "B3LYP", "starting_structure": "a measured one, of the deuterated compound, from the Crystallography Open Database"}, "values": {"lowest_optical_vibration_at_Γ_in_cm⁻¹": 538, "highest_vibration_at_Γ_without_the_longitudinal_shift_in_cm⁻¹": 538}, "notes_on_the_results": {"notes": ["Optical vibrations at Γ in cm⁻¹: 538 (×3). Its kinetic energy is 87% H and 13% Li. In a polar crystal these are the transverse frequencies.", "Each element's frequency in cm⁻¹, if one of its atoms moved in every primitive cell, all in step, with the other atoms held, as a root mean square over sites and directions: Li 192 and H 502. That leaves out the forces between an atom and its own copies, the nearest 2.8 Å away, so an atom that moved alone could be far faster. The root mean square of all the frequencies at Γ, with the three acoustic ones as zero, is 380 cm⁻¹."]}, "run_times": {"this_calculation": ["Our DFT code, B3LYP DFPT Γ-point phonons with their ground state (2 atoms, 8×8×8 k-mesh): 6 s on 16 vCPUs (Intel Xeon)."]}}